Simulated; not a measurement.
{"formula": "Ba8Rh2Au3", "space_group": "C2/m", "property": "vacancy", "of": {"defect": "Rh vacancy", "charge": 0}, "method": {"name": "r²SCAN supercell, relaxed in a fixed cell", "program": "dft", "known_error": "In 25 pure metals the vacancy's energy was 0.3 eV from the measured one on average and up to 1.1 eV off; no alloy or metallic compound was checked, and of magnetic compounds only two oxides, whose O vacancies were 0.3 and 0.9 eV too high."}, "notes": ["It is in a ferromagnetic supercell of 52 atoms that repeats every 12.1 Å.", "In the compound the chemical potential of Rh is at most its element's, and wherever it is lower, the vacancy costs less by as much.", "The values leave out spin–orbit coupling."], "caution": "The crystal's structure or ground state is in some doubt; see the notes after the results.", "structure": {"cell": {"a": 16.061, "b": 9.229, "c": 7.892, "beta": 108.74}, "sites": [["Ba", "4i", 0.127, 0, 0.7372], ["Ba", "4i", 0.366, 0, 0.2773], ["Ba", "8j", 0.1367, 0.2433, 0.271], ["Rh", "4i", 0.2523, 0, 0.5005], ["Au", "2a", 0, 0, 0], ["Au", "4h", 0, 0.2505, 0.5]], "relaxed_in": "r²SCAN", "starting_structure": "a calculated one from the Alexandria database"}, "values": {"formation_energy_with_its_atom_put_in_its_element_eV": 0.2, "the_same_with_no_atom_moved_eV": 0.6, "element_as": "fcc Rh (space group Fm-3m)", "change_of_net_moment_muB": 0.3}, "ground_state": {"method": "r²SCAN", "program": "dft", "energy_above_hull_meV_per_atom": 29, "magnetic_order": "ferromagnetic", "kind_of_order_is_decided_in_this_method": false}, "notes_on_the_results": {"notes": ["Relaxing moves the nearest atoms: 6 Ba by 0.15 to 0.40 Å outwards.", "A learned potential (PET-OMat) gave DFT its first guess, and found no other low minimum by pushing the atoms around this vacancy. From the undistorted crystal, DFT reached the same energy.", "The remaining notes are on the crystal's structure and ground state.", "The magnetic order is undecided, since no order with opposed spins was tried. DFT often gives a metal weak moments that the real one lacks, so this one's may not be real."]}, "run_times": {"this_property": ["The learned potential PET-OMat, relaxations of a supercell with a vacancy (51 atoms, 1 defect position): 36 s on 16 vCPUs (AMD EPYC).", "r²SCAN relaxation in a fixed cell, 3 runs (8 k-points, spin-polarised): from 2.9 min to 9.0 min (both of those: 51 atoms, 5 steps) on 16 vCPUs, summing to 17 min.", "r²SCAN single point, 4 runs (spin-polarised): from 84 s (13 atoms, 300 k-points) to 36 min (51 atoms, 75 k-points) on 16 vCPUs, summing to 71 min.", "r²SCAN single point (13 atoms, 32 k-points, spin-polarised): 2.3 min on 4 vCPUs (Intel Xeon).", "Together these used 24 vCPU-hours.", "Its runs, timed or not, include those on the perfect crystal, but not any shared ones behind its element's energy."]}}